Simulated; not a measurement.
{"formula": "CaAsO3", "space_group": "P1", "property": "spin–orbit splittings at the band edges", "method": {"name": "r²SCAN with spin–orbit coupling", "program": "dft", "known_error": "In our tests on 11 semiconductors with no atom heavier than tellurium, r²SCAN's split-off energies were typically 5% under the measured ones (in Carrier and Wei, arXiv:cond-mat/0403409), while its gaps are usually too narrow, and its spin splittings have had only one test against measurement (Sakano et al., arXiv:1205.3005)."}, "notes": ["The bands, and so the gap, were made self-consistent with spin–orbit coupling, with no atom moved.", "Coordinates of k are in the reciprocal axes of the conventional cell.", "The remaining notes are on the crystal's structure and ground state.", "The gap in r²SCAN is typically 20 to 30% too narrow, by our tests."], "caution": "The crystal's structure or ground state is in some doubt; see the notes after the results.", "values": {"r²SCAN_gap_without_the_coupling_eV": 3.33, "r²SCAN_gap_with_the_coupling_eV": 3.33, "valence_top_at": "zone-boundary point k = (0, 0.5, 0)", "conduction_bottom_at": "zone-boundary point k = (0, 0, 0.5)", "valence_spin_splitting_meV": 0, "valence_spin_splitting_coefficient_α_eV_Å": "under 0.05", "conduction_spin_splitting_meV": 0, "conduction_spin_splitting_coefficient_α_eV_Å": 0.06}, "structure": {"cell": {"a": 5.247, "b": 5.549, "c": 6.166, "alpha": 97.09, "beta": 109.64, "gamma": 115.69}, "sites": [["Ca", "1a", 0, 0, 0], ["Ca", "1a", 0.0055, 0.5271, 0.501], ["As", "1a", 0.5275, 0.3075, 0.8396], ["As", "1a", 0.5893, 0.8176, 0.3485], ["O", "1a", 0.2029, 0.9842, 0.7242], ["O", "1a", 0.2243, 0.7757, 0.2443], ["O", "1a", 0.4936, 0.5537, 0.715], ["O", "1a", 0.5543, 0.4218, 0.126], ["O", "1a", 0.796, 0.0756, 0.2496], ["O", "1a", 0.8177, 0.2798, 0.797]], "relaxed_in": "r²SCAN", "starting_structure": "a calculated one from the Alexandria database"}, "ground_state": {"method": "r²SCAN", "program": "dft", "energy_above_hull_meV_per_atom": 116, "magnetic_order": "none"}, "notes_on_the_results": {"notes": ["Without the coupling, neither edge is a threefold level that lies clear of the other bands, so no split-off energy is given.", "Spins at the valence edge: the band's two branches lie within 1 meV of each other. Near the zone-boundary point k = (0, 0.5, 0) they have no splitting that is linear in k, or one with a coefficient under 0.05 eV Å. The fit gives about 0.034, which is too small to be resolved here.", "Spins at the conduction edge: the band's two branches lie within 1 meV of each other. Near the zone-boundary point k = (0, 0, 0.5) they part by 2αk, with a linear coefficient α of 0.06 eV Å roughly along [2 1 3] and next to nothing across it. The spins keep mostly to one axis, along [3 2 0]. Their component along it makes up 94% of their squared length, with each direction of k weighted by its splitting squared. Rashba's pattern makes up 63% of the spins' squared length, with the same weights.", "The remaining notes are on the crystal's structure and ground state.", "The crystal lies 116 meV per atom above another structure of this formula, one built by analogy with a form of MgGeO₃, in space group P-1."]}, "run_times": {"this_property": ["r²SCAN+SOC single point with band energies (10 atoms, 72 k-points, with a search for the band edges over many further k-points): 50 s on 16 vCPUs (Intel Xeon)."]}}